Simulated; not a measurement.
{"formula": "Mg7Mn5O12", "space_group": "P3m1", "property": "refractive index and optical absorption", "method": {"name": "r²SCAN+U by independent particles, moved to HSE06's gap, without excitons, local fields, phonons or spin–orbit coupling", "program": "dft", "known_error": "We have no test on magnets, and in our tests on 54 other crystals with direct gaps over 1.2 eV, it missed the refractive index measured below the gap by 3% on average."}, "notes": ["In a magnet one shift for all transitions is crude, and those within an ion's own shell, which colour many such crystals, are missing. Its magnetic order, with its orbitals, has less symmetry than the given structure, and so adds to any difference between polarisations. Domains, or warmth, would average that part out.", "The onsets share the error of HSE06's gap. In our tests on eight chalcogenides of divalent manganese, HSE06 missed the measured gap by 0.3 eV on average, and was about 1 eV too narrow in the one oxide.", "The remaining notes are on the crystal's structure and ground state.", "In our tests on oxides of divalent Mn or Ni, the gap in r²SCAN with a U was mostly too narrow, by up to 1.8 eV.", "r²SCAN+U can choose the wrong magnetic order, or give one to a crystal that really has none."], "caution": "Some of these results are doubtful; see the notes after them.", "values": {"refractive_index_at_long_wavelengths": 1.86, "electronic_permittivity": 3.47, "refractive_index_at_589_nm": 1.9, "refractive_index_at_589_nm_by_polarisation": {"across c": 1.89, "along c": 1.91}, "birefringence_at_long_wavelengths": 0.014, "birefringence_at_589_nm": 0.017, "abbe_number": 38, "onset_of_direct_absorption_at_1_per_μm_eV": 4.43, "onset_above_band_gap_eV": 0.76, "onset_of_direct_absorption_at_10_per_μm_eV": 5.19, "direct_absorption_at_589_nm_per_μm": 0, "efficiency_of_an_ideal_solar_cell_0.5_μm_thick_by_direct_absorption_percent": 0.0}, "structure": {"cell": {"a": 3.035, "c": 30.089}, "sites": [["Mg", "1a", 0, 0, 0], ["Mg", "1a", 0, 0, 0.2404], ["Mg", "1a", 0, 0, 0.4885], ["Mg", "1a", 0, 0, 0.7443], ["Mg", "1b", "1/3", "2/3", 0.0802], ["Mg", "1b", "1/3", "2/3", 0.3206], ["Mg", "1c", "2/3", "1/3", 0.1603], ["Mn", "1b", "1/3", "2/3", 0.5724], ["Mn", "1b", "1/3", "2/3", 0.8282], ["Mn", "1c", "2/3", "1/3", 0.4045], ["Mn", "1c", "2/3", "1/3", 0.6603], ["Mn", "1c", "2/3", "1/3", 0.9161], ["O", "1a", 0, 0, 0.1202], ["O", "1a", 0, 0, 0.3598], ["O", "1a", 0, 0, 0.6164], ["O", "1a", 0, 0, 0.8721], ["O", "1b", "1/3", "2/3", 0.2003], ["O", "1b", "1/3", "2/3", 0.4492], ["O", "1b", "1/3", "2/3", 0.705], ["O", "1b", "1/3", "2/3", 0.9608], ["O", "1c", "2/3", "1/3", 0.0401], ["O", "1c", "2/3", "1/3", 0.2805], ["O", "1c", "2/3", "1/3", 0.5278], ["O", "1c", "2/3", "1/3", 0.7835]], "relaxed_in": "r²SCAN+U (U = 1.7 eV on Mn)", "starting_structure": "a calculated one from the Materials Project"}, "ground_state": {"method": "r²SCAN+U", "program": "dft", "energy_above_hull_meV_per_atom": 16, "magnetic_order": "antiferromagnetic"}, "notes_on_the_results": {"notes": ["Every transition is moved up by 0.85 eV, which makes the least direct gap 3.67 eV, as in HSE06. That is also its band gap.", "The transition across r²SCAN+U's least direct gap is forbidden or nearly so: its Kane energy 2|p|²/m is under 0.01 eV. The first transition at that point whose mean Kane energy is 1 eV or more lies 1.65 eV higher.", "Direct absorption that is under 1 per μm, but can still matter in a thick piece, begins at the least direct gap of 3.67 eV.", "Some polarisation reaches 1 per μm at 4.40 eV, and at 4.49 eV all of them do, a spread of 0.09 eV. By axis, it is first reached at 4.41 eV across c and 4.49 eV along c.", "Up to 11 eV, the mean ε₂, smoothed by 0.1 eV, has a peak of 3.8 at 7.1 eV.", "The order of its spins splits polarisations that the given structure makes alike, so the spread of the onsets is unsure, and the birefringence may owe something to that order.", "The remaining notes are on the crystal's structure and ground state.", "In its magnetic order, a distortion strains the crystal by up to 0.4% and shifts atoms by up to 0.03 Å, which is averaged out in the structure that is given."]}, "run_times": {"this_property": ["HSE06 single point with band energies (48 atoms, 24 k-points, bands at 6 k-points, spin-polarised): 1.9 min on 32 vCPUs (AMD EPYC).", "r²SCAN+U single point with independent-particle optics (48 atoms, 72 k-points, 384 bands, k·p interpolation between the k-points, spin-polarised): 5.3 min on 16 vCPUs (AMD EPYC).", "r²SCAN+U single point with independent-particle optics (48 atoms, 72 k-points, 1 k-point for the optics, 118 empty bands, spin-polarised): 2.8 min on 16 vCPUs (AMD EPYC).", "Together these used 3.2 vCPU-hours."]}}